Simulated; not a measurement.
{"formula": "Hf2Mn3Ni", "space_group": "R-3m", "property": "magnetic ordering temperature, exchange couplings and magnons", "method": {"name": "r²SCAN linear response, with a classical Monte Carlo", "program": "The DFT code and UppASD 6.0.2"}, "notes": ["The spins are turned slightly, with all the electrons free to relax, and the energy is mapped on E = −Σ J e·e over pairs of unit vectors, so a positive J favours parallel spins.", "The Curie–Weiss temperature is much rougher than an ordering temperature, and can have the wrong sign where couplings compete.", "A coupling's neighbours are the number of such pairs that an atom of its first site has, on average.", "The values leave out spin–orbit coupling.", "The remaining notes are on the crystal's structure and ground state.", "r²SCAN can give a metal moments that are too large, or that the real one lacks, and can choose the wrong order.", "r²SCAN's large moments on Mn made several metals' volumes over 5% too large in our tests."], "caution": "Some of these results are doubtful; see the notes after them.", "values": {"curie_temperature_K": 522, "mean_field_temperature_K": 650, "curie_weiss_temperature_K": 650, "model_keeps_the_order": true, "magnon_bandwidth_meV": 221, "spin_wave_stiffness_meV_Å2": 406, "exchange_stiffness_pJ_per_m": 14, "mean_spins_with_what_they_induce_μB": {"Mn": 2.59}, "chief_couplings": [{"pair": "Mn–Mn", "distance_Å": 2.58, "neighbours": 4, "J_meV": 1.5}, {"pair": "Mn–Mn", "distance_Å": 4.29, "neighbours": 4, "J_meV": 21.5}, {"pair": "Mn–Mn", "distance_Å": 4.47, "neighbours": 4, "J_meV": 16.3}, {"pair": "Mn–Mn", "distance_Å": 5.0, "neighbours": 4, "J_meV": -5.8}, {"pair": "Mn–Mn", "distance_Å": 5.0, "neighbours": 2, "J_meV": 5.6}, {"pair": "Mn–Mn", "distance_Å": 5.16, "neighbours": 2, "J_meV": -8.5}, {"pair": "Mn–Mn", "distance_Å": 5.16, "neighbours": 4, "J_meV": -2.2}, {"pair": "Mn–Mn", "distance_Å": 5.63, "neighbours": 8, "J_meV": 4.8}, {"pair": "Mn–Mn", "distance_Å": 7.19, "neighbours": 6, "J_meV": 3.1}]}, "structure": {"cell": {"a": 5.164, "c": 12.052}, "sites": [["Hf", "6c", 0, 0, 0.3746], ["Mn", "9d", 0.5, 0, 0.5], ["Ni", "3a", 0, 0, 0]], "relaxed_in": "r²SCAN", "starting_structure": "a calculated one from the Alexandria database"}, "ground_state": {"method": "r²SCAN", "program": "dft", "energy_above_hull_meV_per_atom": 13, "magnetic_order": "ferrimagnetic"}, "notes_on_the_results": {"notes": ["In this calculation it is a metal. The moments on Hf (0.90 μB) and Ni (0.54 μB) count as induced, and not as spins. Induced moments are by Hirshfeld's partitioning.", "All of one atom's couplings add up to: Mn +168 meV. The model fades them out between 12 and 24 Å, and each sum is of the faded ones, though the chief couplings are given whole.", "In the model this order is stable against every small turn, so no spiral, canting or other order lies lower.", "Couplings that oppose this order cancel 46% of those that favour it. The Monte Carlo's figure is sensitive to errors in that share.", "The magnons are from linear spin-wave theory without anisotropy. Their stiffness is the geometric mean of three principal values that run from 330 to 600 meV Å². The higher magnons would be broadened by the electrons' spin flips.", "The response is on a k-mesh of 1,024 points, with a smearing of 0.1 eV.", "A metal's distant couplings converge slowly. In our test on 142 metals of up to 16 atoms, by the force theorem, a k-mesh 1.5 times as fine, with the couplings faded out by 36 Å, changed the mean-field temperature by a median 1%. It changed those stiffnesses and magnon speeds that we would give as values by a median 3%, and one in ten by over 14%, and it reversed the order's stability against small turns in 9 of the metals."]}, "run_times": {"this_property": ["r²SCAN single point (6 atoms, 196 k-points, spin-polarised, light settings): 9 s on 4 vCPUs (AMD EPYC).", "r²SCAN single point with exchange couplings (6 atoms, 1,024 k-points, spin-polarised): 8.1 min on 8 vCPUs (Intel Xeon).", "UppASD, classical Heisenberg Monte Carlo temperature scan with the model's ground state and spin waves (3 spins and 2,826 couplings per cell, supercells of some thousands of spins): 5.5 min on 4 vCPUs (AMD EPYC).", "Together these used 87 vCPU-minutes."]}}